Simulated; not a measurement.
{"formula": "NiCl2", "space_group": "R-3m", "property": "an error bar on a formation energy", "method": {"name": "BEEF-vdW's ensemble, starting from the crystal as relaxed in r²SCAN+U+rVV10 (U = 2.4 eV on Ni)", "program": "VASP 6.6.1", "settings": {"compare": "elements"}, "run_in": "BEEF-vdW", "as_run": ["Energies in BEEF-vdW, by VASP. Each spread is one standard deviation over its ensemble of functionals, with the structures and densities held.", "The crystal was relaxed again in BEEF-vdW, from its ground state's magnetic order, and its volume grew by 8.7%."], "by_quantity": ["formation energy: BEEF-vdW, with its ensemble's spread"], "in_general": "The crystal, its elements and competing phases are relaxed in BEEF-vdW, a trained functional with an ensemble of variants (Wellendorff et al., 2012). Of our 124 nonmagnetic compounds, 65% had a measured enthalpy within one spread. BEEF-vdW's formation enthalpies were 0.18 eV per atom too shallow for insulators, 0.12 for carbides, nitrides and borides, and about right for intermetallics. The spread misses errors that all variants share, as in NiO. VASP gives the energies, their parts, forces and stresses, and ASE makes the ensemble's members from the parts. Our own scripts step the structures to their minima, take differences between phases, and work out the members' spread and shares."}, "notes": ["Energies in BEEF-vdW, by VASP. Each spread is one standard deviation over its ensemble of functionals, with the structures and densities held.", "It wasn't set against any competing phase.", "BEEF-vdW is run without the Hubbard U that the ground state had on Ni, so a partly filled shell's gap may shrink or close.", "All the ensemble's functionals are GGAs, so its spread leaves out what a U or exact exchange would do to d or f electrons with moments. Our 124 test compounds had no moments."], "caution": "Some of these results are doubtful; see the notes after them.", "values": {"formation_energy_in_BEEF-vdW_in_eV_per_atom": "-0.774 (relaxed again to a volume 9% larger than its ground state's)", "spread_of_the_formation_energy_over_BEEF-vdW's_ensemble_in_eV_per_atom": "0.181 (relaxed again to a volume 9% larger than its ground state's)"}, "structure": {"cell": {"a": 3.467, "c": 17.231}, "sites": [["Ni", "3a", 0, 0, 0], ["Cl", "6c", 0, 0, 0.2562]], "relaxed_in": "r²SCAN+U+rVV10 (U = 2.4 eV on Ni)", "starting_structure": "a measured one from the Crystallography Open Database"}, "notes_on_the_results": {"notes": ["The crystal was relaxed again in BEEF-vdW, from its ground state's magnetic order, and its volume grew by 8.7%.", "Formation energy: −0.774 eV per atom, with a spread of 0.181, from ferromagnetic fcc Ni (space group Fm-3m) and Cl₂ molecules.", "In BEEF-vdW the crystal relaxed again to a volume 9% larger than its ground state's. So a difference from a value for the ground state's structure may be partly the structure's."], "on_the_method": {"uncertainty_of_the_calculation": {"formation energy": "0.18 eV per atom"}}}, "run_times": {"this_calculation": ["VASP, BEEF-vdW single point (6 atoms, 49 k-points, spin-polarised, light settings): 39 s on 16 vCPUs (AMD EPYC).", "The learned potential PET-OMat, finite-difference Hessian to precondition DFT's relaxation, 2 runs (6 atoms): 12 to 13 s each on 4 vCPUs (AMD EPYC).", "VASP, BEEF-vdW relaxation, 2 runs (6 atoms, spin-polarised): 1.9 min (49 k-points, 5 steps) and 3.4 min (169 k-points, 3 steps) on 16 vCPUs.", "VASP, BEEF-vdW single point with its error ensemble, 3 runs: from 40 s (1 atom, 21×21×21 k-mesh, spin-polarised) to 2.6 min (2 atoms, 1 k-point) on 16 vCPUs, summing to 4.1 min.", "Together these used 2.7 vCPU-hours."]}}